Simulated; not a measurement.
{"formula": "LiAg2IrF8", "space_group": "P2/m", "property": "Bader charges", "method": {"name": "r²SCAN+rVV10, with Bader's analysis of the density", "program": "our DFT code", "known_error": "In our tests on over 100 crystals, our DFT code's and VASP's mean charges of an element differed by 0.01 e in the median, and by about 0.3 e at most, in perchlorates, where our DFT code's match a calculation with all the electrons."}, "notes": ["Sites are numbered by element in the order of the structure's list, and are given only where an element's atoms differ by 0.05 e or more.", "A Bader charge is not an oxidation state: in a salt it's usually smaller, and in an alloy it also counts how the atoms share the space.", "Our own script averages the atoms' charges, and gives any maximum of the density on a bond between two like atoms of a non-metal or metalloid to those atoms.", "The values leave out spin–orbit coupling.", "The remaining notes are on the crystal's structure and ground state.", "The ground state's two gaps alone don't show whether spin–orbit coupling has inverted the bands.", "Without a U, the gap in r²SCAN+rVV10 of a compound with moments on an open d shell can be several times too narrow.", "The magnetic orders were compared without spin–orbit coupling, which is strong on Ir, and can change which is lowest.", "r²SCAN+rVV10 can choose the wrong magnetic order, or give one to a crystal that really has none."], "values": {"mean_charges_e": {"Li": 0.93, "Ag": 1.04, "Ir": 2.21, "F": -0.65}, "charges_of_unlike_sites_e": {"F1": -0.74, "F2": -0.61, "F3": -0.63}, "mean_basin_volumes_Å3": {"Li": 3.6, "Ag": 17.3, "Ir": 12.0, "F": 14.2}}, "structure": {"cell": {"a": 4.77, "b": 6.889, "c": 5.052, "beta": 97.92}, "sites": [["Li", "1a", 0, 0, 0], ["Ag", "2l", 0.5, 0.2352, 0.5], ["Ir", "1b", 0, 0.5, 0], ["F", "2m", 0.32, 0, 0.2365], ["F", "2n", 0.3564, 0.5, 0.2473], ["F", "4o", 0.1207, 0.2933, 0.7869]], "relaxed_in": "r²SCAN+rVV10", "starting_structure": "a calculated one from the Alexandria database"}, "ground_state": {"method": "r²SCAN+rVV10", "program": "our DFT code", "energy_above_hull_meV_per_atom": 53, "magnetic_order": "antiferromagnetic"}, "run_times": {"this_property": ["Our DFT code, r²SCAN+rVV10 single point with Bader charges (24 atoms, 120 k-points, spin-polarised): 81 s on 16 vCPUs (Intel Xeon)."]}}